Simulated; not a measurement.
{"formula": "CsRbK2OI2", "space_group": "I4mm", "property": "relaxed structure and formation energy", "method": {"name": "r²SCAN+rVV10", "program": "dft"}, "notes": ["A learned potential took the relaxation's first steps, and DFT finished it. No distortion of lower symmetry was looked for, except any that an order of spins or orbitals brings, so the crystal may be unstable against one.", "The values with spin–orbit coupling rest on a further run, with no atom moved. All the others leave it out.", "The hull is built from a list of measured and predicted phases of these elements, in the same method. Most of those were relaxed by a learned potential and then loosely by DFT, which in a few left the potential's cell as it was.", "A label such as I1 counts that element's sites, in the structure's order.", "Our list of phases has no other structure of this formula, so none was compared.", "The gap in r²SCAN+rVV10 is typically 20 to 30% too narrow, by our tests."], "structure": {"cell": {"a": 5.37, "c": 18.203}, "sites": [["Cs", "2a", 0, 0, 0], ["Rb", "2a", 0, 0, 0.2987], ["K", "4b", 0, 0.5, 0.1503], ["O", "2a", 0, 0, 0.1515], ["I", "2a", 0, 0, 0.5114], ["I", "2a", 0, 0, 0.7851]], "relaxed_in": "r²SCAN+rVV10", "before_relaxation": {"source": "a calculated one from the Open Quantum Materials Database", "space_group": "I4mm", "cell": {"a": 5.425, "c": 18.568}, "sites": [["Cs", "2a", 0, 0, 0], ["Rb", "2a", 0, 0, 0.2986], ["K", "4b", 0, 0.5, 0.1516], ["O", "2a", 0, 0, 0.1527], ["I", "2a", 0, 0, 0.5102], ["I", "2a", 0, 0, 0.7875]]}}, "values": {"formation_energy_eV_per_atom": -1.54, "energy_above_hull_meV_per_atom": 3, "cohesive_energy_eV_per_atom": 2.86, "band_gap_eV": 1.76, "gap_is_direct": true, "least_direct_gap_eV": 1.76, "density_g_per_cm3": 3.58, "volume_Å3_per_atom": 37.49, "magnetic_order": "none", "formation_energy_with_spin_orbit_eV_per_atom": -1.533, "band_gap_with_spin_orbit_eV": 1.75, "least_direct_gap_with_spin_orbit_eV": 1.75, "dimensions_of_bonding": 3, "is_polar": true, "nearest_neighbours_Å": {"K–O": 2.68, "Rb–O": 2.68, "Cs–O": 2.76, "K–I": 3.64}, "neighbours": {"Cs": "1 O at 2.76 Å, 5 I (4 at 3.80 and 1 at 3.91 Å) and 4 K at 3.83 Å [CsOI₅ octahedron, angles 87 to 93°]", "Rb": "1 O at 2.68 Å, 5 I (4 at 3.80 and 1 at 3.87 Å) and 4 K at 3.81 Å [RbOI₅ octahedron, angles 86 to 94°]", "K": "2 O at 2.68 Å (179° apart) and 4 I (2 at 3.64 and 2 at 3.69 Å) [KO₂I₄ octahedron, angles 86 to 95°]", "O": "1 Rb at 2.68 Å, 4 K at 2.68 Å and 1 Cs at 2.76 Å", "I1": "4 K at 3.69 Å, 4 Cs at 3.80 Å and 1 Rb at 3.87 Å", "I2": "4 K at 3.64 Å, 4 Rb at 3.80 Å and 1 Cs at 3.91 Å"}, "shortest_distances_of_other_pairs_Å": {"K–K": 3.8}, "lowest_mixture_of_other_formulas": [{"formula": "Rb2K5O2I3", "space_group": "I4/mmm", "share_of_atoms": 0.571, "formation_energy_eV_per_atom": -1.492, "structure_is_by_analogy": true}, {"formula": "Rb2K2OI2", "space_group": "I4/mmm", "share_of_atoms": 0.167, "formation_energy_eV_per_atom": -1.528, "structure_is_from": "OQMD"}, {"formula": "CsI", "space_group": "Pm-3m", "share_of_atoms": 0.143, "formation_energy_eV_per_atom": -1.802, "structure_is_from": "the Materials Project"}, {"formula": "Cs3OI", "space_group": "P6_3/mmc", "share_of_atoms": 0.119, "formation_energy_eV_per_atom": -1.504, "structure_is_from": "the Materials Project"}], "energy_above_that_mixture_meV_per_atom": 3}, "notes_on_the_results": {"notes": ["The formation energy is relative to bcc Cs, bcc Rb, bcc K, O₂ molecules and solid I₂.", "No moments survive from a start with parallel spins.", "The band gap is direct, at Γ."], "on_the_method": {"known_error": "On compounds with a large volume per atom in our tests, it missed measured formation enthalpies by 0.06 eV per atom and volumes by 1.7% on average. Its competing phases and elements may have used any of our builds. Put on one zero, their energies agreed within 0.13 meV per atom in nine of ten, but about one magnetic run in fifty ended in another state."}}, "run_times": {"relaxation_and_ground_state": ["The learned potential PET-MAD, first guess at the structure, which DFT may not use (7 atoms): 11 s on 4 vCPUs (Intel Xeon).", "r²SCAN+rVV10 single point, 2 runs (7 atoms): 14 s (36 k-points, spin-polarised) and 15 s (32 k-points) on 4 vCPUs (Intel Xeon).", "r²SCAN+rVV10 relaxation (7 atoms, 36 k-points, 6 steps): 14 s on 4 vCPUs (Intel Xeon).", "r²SCAN+rVV10 relaxation (7 atoms, 147 k-points, 2 steps): 8 s on 16 vCPUs (Intel Xeon).", "r²SCAN+rVV10 single point with band energies, 2 runs (7 atoms, 36 k-points): 7 s (bands at 4 k-points) and 15 s (bands at 49 k-points) on 4 vCPUs (Intel Xeon).", "r²SCAN+rVV10+SOC single point with band energies (7 atoms, 32 k-points, bands at 8 k-points): 19 s on 4 vCPUs (AMD EPYC).", "Together these used 8.5 vCPU-minutes."]}}